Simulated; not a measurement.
{"formula": "SiP2", "space_group": "Pnma", "property": "refractive index and optical absorption", "method": {"name": "r²SCAN+rVV10 by independent particles, moved to HSE06's gap, without excitons, local fields, phonons or spin–orbit coupling", "program": "dft", "known_error": "In our tests on 54 crystals with direct gaps over 1.2 eV, it missed the refractive index measured below the gap by 3% on average, while Abbe numbers were about a quarter too high, and absorption near the edge was often only half the measured."}, "notes": ["Local fields would lower the index and the absorption most for light polarised perpendicular to its layers. In our tests on four layered semiconductors, that index less the one within the layers was 0.2 to 0.6 too high, so a large birefringence may be half the real one, and a small one many times too small or of the wrong sign.", "The onsets share the error of HSE06's gap. In our tests on 150 semiconductors to which it gave 1 to 4 eV, HSE06 missed the measured gap by 0.3 eV on average, and was up to about 1 eV too narrow in ionic ones.", "Coordinates of k are in the reciprocal axes of the conventional cell.", "The remaining notes are on the crystal's structure and ground state.", "The gap in r²SCAN+rVV10 is typically 20 to 30% too narrow, by our tests."], "caution": "Some of these results are doubtful; see the notes after them.", "structure": {"cell": {"a": 10.166, "b": 3.435, "c": 14.132}, "sites": [["Si", "4c", 0.1234, 0.25, 0.1557], ["Si", "4c", 0.1603, 0.25, 0.7692], ["P", "4c", 0.0062, 0.25, 0.884], ["P", "4c", 0.0903, 0.25, 0.6125], ["P", "4c", 0.2051, 0.25, 0.3041], ["P", "4c", 0.2935, 0.25, 0.0514]], "relaxed_in": "r²SCAN+rVV10", "starting_structure": "a calculated one from the Materials Cloud three-dimensional crystals database, as copied in the data set Massive Atomic Diversity"}, "values": {"refractive_index_at_long_wavelengths": 2.99, "electronic_permittivity": 8.94, "refractive_index_at_589_nm": 3.29, "refractive_index_at_589_nm_by_polarisation": {"along a": 3.31, "along b": 3.43, "along c": 3.14}, "birefringence_at_long_wavelengths": 0.257, "birefringence_at_589_nm": 0.291, "abbe_number": null, "onset_of_direct_absorption_at_1_per_μm_eV": 2.29, "onset_above_band_gap_eV": 0.28, "onset_of_direct_absorption_at_10_per_μm_eV": 3.16, "direct_absorption_at_589_nm_per_μm": 0.41, "efficiency_of_an_ideal_solar_cell_0.5_μm_thick_by_direct_absorption_percent": 15.5}, "ground_state": {"method": "r²SCAN+rVV10", "program": "dft", "energy_above_hull_meV_per_atom": 18, "magnetic_order": "none"}, "notes_on_the_results": {"notes": ["Every transition is moved up by 0.49 eV, which makes the least direct gap 2.02 eV, as in HSE06. That is also its band gap, to within 0.02 eV.", "The transition across r²SCAN+rVV10's least direct gap, at a point near k = (0.39, 0, 0), is weak: its Kane energy 2|p|²/m is 0.09 eV, as a mean over polarisations (0.14 along a, 0.00 along b and 0.12 along c). That is summed over the 2 transitions within about 0.03 eV of the lowest. The first transition at that point whose mean Kane energy is 1 eV or more lies 2.04 eV higher.", "Some polarisation reaches 1 per μm at 2.23 eV, and at 2.32 eV all of them do, a spread of 0.09 eV. By axis, it is first reached at 2.23 eV along a, 2.32 eV along b and 2.24 eV along c.", "Up to 9 eV, the mean ε₂, smoothed, has a peak of 24 at 5.2 eV.", "Light of 589 nm lies above the direct gap, so the index there is the real part of a complex one, which we haven't tested and which can change fast with the wavelength. The mean index rises by 0.2297 from 656 to 486 nm, for an Abbe number of 10.0, which doesn't count, since the crystal absorbs at or near those wavelengths.", "Sunlight (AM1.5G) offers 14.4 mA/cm² above the band gap of 2.01 eV, of which a film 500 nm thick on a mirror, with no reflection at its front, absorbs 9.9. With only the radiative loss of a perfect absorber with that gap, a film's efficiency would be 15.5%.", "The remaining notes are on the crystal's structure and ground state.", "The crystal lies 18 meV per atom above another structure of this formula, a measured one (COD 8104412) in space group Pa-3, whose strongest bonds, judged by their lengths, form a three-dimensional network."]}, "run_times": {"this_property": ["HSE06 single point with band energies (24 atoms, 24 k-points, bands at 6 k-points): 21 s on 32 vCPUs (AMD EPYC).", "r²SCAN+rVV10 single point with independent-particle optics, 2 runs (24 atoms, 32 k-points): 40 s (1 k-point for the optics, 39 empty bands) and 9.8 min (94 empty bands) on 4 vCPUs (AMD EPYC).", "Together these used 53 vCPU-minutes."]}}